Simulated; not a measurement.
{"formula": "C8H6Br4", "space_group": "P-1", "property": "band gap under pressure", "method": {"name": "r²SCAN+rVV10, from cells of slightly less and more volume with the shape and atoms relaxed, at 0 K", "program": "dft", "known_error": "In our tests of r²SCAN on nine mostly stiff crystals without moments, the gap's dE/d ln V was on average 1.0 eV from the measured one and its dE/dP 7 meV per GPa, though a soft crystal's error per GPa can be many times that."}, "notes": ["Its molecules, chains or layers are only weakly bound to one another, so the modulus, and any slope per GPa, is rough.", "The remaining notes are on the crystal's structure and ground state.", "In a crystal of molecules, the gap in r²SCAN+rVV10 was typically 35 to 45% narrower than by G₀W₀ in our tests."], "structure": {"cell": {"a": 6.963, "b": 7.533, "c": 10.415, "alpha": 108.97, "beta": 97.16, "gamma": 90.1}, "sites": [["C", "2i", 0.1658, 0.4266, 0.1892], ["C", "2i", 0.1839, 0.056, 0.2444], ["C", "2i", 0.2045, 0.4102, 0.3283], ["C", "2i", 0.2203, 0.2396, 0.3557], ["C", "2i", 0.2313, 0.5787, 0.4382], ["C", "2i", 0.2674, 0.2426, 0.4904], ["C", "2i", 0.275, 0.5796, 0.5719], ["C", "2i", 0.2949, 0.4104, 0.5979], ["H", "2i", 0.1461, 0.0629, 0.1423], ["H", "2i", 0.1646, 0.572, 0.1925], ["H", "2i", 0.2181, 0.7104, 0.4174], ["H", "2i", 0.2823, 0.11, 0.5098], ["H", "2i", 0.2952, 0.7119, 0.6555], ["H", "2i", 0.3321, 0.4107, 0.7022], ["Br", "2i", 0.0356, 0.0835, 0.7259], ["Br", "2i", 0.0919, 0.6777, 0.9086], ["Br", "2i", 0.3679, 0.3172, 0.0748], ["Br", "2i", 0.4157, 0.9038, 0.2305]], "relaxed_in": "r²SCAN+rVV10", "starting_structure": "a measured one from the Crystallography Open Database"}, "values": {"gap_slope_with_pressure_meV_per_GPa": -152, "gap_slope_with_log_volume_eV": 1.74, "least_direct_gap_slope_with_log_volume_eV": 1.7, "hydrostatic_bulk_modulus_GPa": 11.5}, "ground_state": {"method": "r²SCAN+rVV10", "program": "dft", "energy_above_hull_meV_per_atom": 167, "band_gap_eV": 3.48, "magnetic_order": "none"}, "notes_on_the_results": {"notes": ["With 2% less and more volume (steps of 0.02 in ln V), and the shape and atoms relaxed, the pressure changes by +0.25 and −0.21 GPa, which is a bulk modulus of 11.5 GPa. Each 1% of volume changes a by 0.35%, b by 0.32% and c by 0.33%, and the angles too.", "The r²SCAN+rVV10 gap changes by −35 meV when squeezed and by +34 meV when stretched, so dE/d ln V is 1.74 eV and dE/dP is −151.6 meV per GPa.", "The least direct gap changes by −34 meV when squeezed and by +34 meV when stretched, so its dE/d ln V is 1.70 eV and its dE/dP is −147.8 meV per GPa.", "The remaining notes are on the crystal's structure and ground state.", "Its volume ends 5% smaller than in the measured structure from which it began. The calculation leaves out thermal and zero-point expansion."]}, "run_times": {"this_property": ["r²SCAN+rVV10 relaxation in a fixed cell, 11 runs (36 atoms, 90 k-points): from 19 s (1 step) to 84 s (6 steps) on 16 vCPUs (Intel Xeon), summing to 9.2 min.", "r²SCAN+rVV10 single point with band energies, 3 runs (36 atoms, 24 k-points, bands at 56 k-points): 20 to 29 s each on 16 vCPUs (Intel Xeon), summing to 72 s.", "Together these used 2.8 vCPU-hours."]}}